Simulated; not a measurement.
{"formula": "Ag3BO3", "space_group": "R-3c", "property": "point defect", "of": {"defect": "Ni on Ag's site"}, "method": {"name": "r²SCAN supercell at one k-point, searched from several starting structures in PBEsol, corrected for its size, and set against HSE06's band edges", "program": "VASP 6.6.1, with our DFT code for the band edges and the permittivity, and pydefect 0.10.1 for the correction", "known_error": "Twenty-nine levels of Ti to Cu, nearly all in tetrahedral semiconductors, were 0.2 eV from measured ones on average, but both in gaps of over 3.5 eV were 0.8 too high; formation energies were 0.5 eV off for Schottky and Frenkel pairs, nearly all in halides, and a like calculation of neutral oxygen vacancies was 0.8 eV off."}, "notes": ["Charges from +3 to −1 were calculated, in a supercell of 56 atoms whose images lie 9.9 Å apart. There, at one mean-value k-point, away from Γ, VASP relaxed 25 defect structures with PBEsol, and then, with r²SCAN, the best at each charge that the defect held. A relaxation stops, often at its first step in the second functional, once it is predicted to gain under 4 meV more in the first or 8 meV in the second, and that gain is counted. One that runs out of steps may have up to 50 meV left. The size correction (after Kumagai and Oba) uses a static permittivity of 9.0 to 14.2 by axis.", "Only the nearest neighbours are listed, so longer bonds may be left out.", "The remaining notes are on the crystal's structure and ground state.", "r²SCAN puts Cu's and Ag's filled d levels too high, so such a compound's gap is typically 0.8 to 1.5 eV too narrow, and can close."], "caution": "Some of these results are doubtful; see the notes after them.", "values": {"host_band_gap_eV": 2.21, "stable_charges": [1, 0], "transition_levels": [{"charges": "+1/0", "above_valence_band_eV": 1.34, "below_conduction_band_eV": 0.87}], "formation_energy_with_fermi_level_at_valence_band_top_eV": {"+1": 1.17, "0": 2.51, "-1": 5.02}, "formation_energy_with_fermi_level_in_mid_gap_eV": 2.28, "growth_for_these_energies": {"chemical_potentials_from_elements_at_0_K_eV": {"Ni": -2.47, "Ag": -0.06}, "in_equilibrium_with": ["solid Ag₃O from the Materials Project", "solid Ag₃B₅O₉ from the Materials Project", "solid AgNiO₂ from the Materials Project"]}, "unpaired_electrons": {"+1": 2, "0": 1}, "capture_of_a_carrier": {"charge_before": 0, "captures": "hole", "zero_phonon_line_eV": 1.34, "relaxation_energy_eV": 0.33, "mean_phonon_energy_meV": 56, "huang_rhys_factor": null, "classical_barrier_to_nonradiative_capture_eV": 0.78, "emission_peak_if_radiative_eV": 1.01, "emission_width_at_300_K_eV": 0.36}}, "structure": {"cell": {"a": 9.93, "c": 13.399}, "sites": [["Ag", "36f", 0.0025, 0.4945, 0.1232], ["B", "12c", 0, 0, 0.1252], ["O", "36f", 0.0093, 0.143, 0.1247]], "relaxed_in": "r²SCAN", "starting_structure": "a measured one from the Crystallography Open Database"}, "ground_state": {"method": "r²SCAN", "program": "our DFT code", "energy_above_hull_meV_per_atom": 0, "magnetic_order": "none"}, "notes_on_the_results": {"notes": ["Aligned by the mean electrostatic potential, HSE06's valence-band top lies 0.73 eV below r²SCAN's, and its conduction-band bottom 0.28 eV above r²SCAN's, whose gap is 1.20 eV with the supercell's settings. Unless it is said below, a deep level stays put while those edges move, so its depth changes by that edge's shift.", "No negative state was found to be stable in the gap (though the crossing (0/−1) lies only 0.29 eV inside the conduction band).", "At a charge of +1, with two unpaired electrons and 80% of the atoms' spin on one Ni, it has 3 O at 1.88 to 2.00 Å, where Ag had 2 O at 2.13 Å, and lies 0.5 Å off the site. At a charge of 0, with one unpaired electron and 87% of the atoms' spin on one Ni, it has 3 O at 1.93 to 2.08 Å, where Ag had 2 O at 2.13 Å, and lies 0.4 Å off the site.", "At a charge of −1 it or the atoms near it can rearrange, but the best such structure that was found misses being stable by 0.29 eV where it comes nearest: it has 2 O at 1.87 Å, where Ag had 2 O at 2.13 Å.", "By these energies the crystal can't form from O₂ at 1000 K and 1 bar (−1.10 eV for O), so the growth that needs the least of that gas is taken, whether or not it is the best.", "At a charge of 0 the defect can capture a hole from the valence-band top, which frees 1.34 eV. The atoms then move, by 3.0 amu^½ Å in mass-weighted distance, and give 0.33 eV to phonons, so the emission peaks at 1.01 eV. Of that relaxation, 0.19 eV is the correction for the cell's size, mostly for the ions' polarisation beyond it. The motion and its forces are only those within the cell. By the forces that set off that motion, the phonons' mean energy is 56 meV, and so the Huang–Rhys factor is 5.8. That makes the band 0.32 eV wide at half its height in the cold, and 0.36 eV at 300 K. The two states' parabolas cross 0.78 eV up, which is the classical barrier to capture without light. Any error in HSE06's gap passes into these energies. Stiff modes rule the phonons' mean energy, and far softer ones the atoms' motion, so that Huang–Rhys factor can't be trusted. This isn't the light of a transition within Ni's own d or f shells, which wasn't calculated. In our tests in GaN, this method's emission peaks were 0.15 to 0.9 eV too low.", "At a charge of −1 at least one starting structure didn't settle, or rearranged the whole cell, and is left out. Where Ni has a partly filled d or f shell, its levels are less sure, since r²SCAN misplaces such a shell.", "With the Fermi level at the valence-band top, the formation energy is 3.00 eV at a charge of +3. By these runs that charge is never stable, and in a larger cell the defect may not keep it."]}, "run_times": {"this_property": ["Our DFT code, r²SCAN single point (28 atoms, 32 k-points): 12 s on 4 vCPUs (AMD EPYC).", "Our DFT code, HSE06 single point with band energies (28 atoms, 50 k-points, bands at 2 k-points): 3.4 min on 16 vCPUs (AMD EPYC).", "Our DFT code, r²SCAN single point with band energies (28 atoms, 54 k-points, bands at 4 k-points): 17 s on 4 vCPUs (AMD EPYC).", "Our DFT code, r²SCAN DFPT Γ-point phonons, permittivity and Born charges with their ground state (28 atoms, 80 k-points, further k-points of its own for the field's response): 3.0 min on 16 vCPUs (AMD EPYC).", "pydefect, finite-size charge corrections, 28 runs: 2 to 3 s each on 4 vCPUs, summing to 68 s.", "Its runs, timed or not, include those on the perfect crystal, and any on an element, but not those behind its hull of competing phases."]}}